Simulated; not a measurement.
{"formula": "Sc2MnGa8", "space_group": "P4/mmm", "property": "electric field gradients and quadrupole couplings", "method": {"name": "r²SCAN", "program": "dft", "known_error": "In our tests on 74 crystals, none a known magnet or with a U, 83 quadrupole couplings lay typically 10% from the measured ones, but small ones can be far off, and in four salts with nearly degenerate d orbitals Fe's Mössbauer splittings were mostly 1.6 to 3 times too large."}, "notes": ["The gradients are for atoms at rest. Vzz is the tensor's principal value of largest size. A coupling is the size of eQVzz/h, for the isotope's tabulated quadrupole moment Q (Stone, IAEA, INDC(NDS)-0833, 2021). A site's number counts its element's sites in the structure's order.", "The gradients are those of the magnetic state, whose order, uneven filling of the orbitals or slight distortion can give a site a gradient or an asymmetry that the structure's symmetry forbids. Where it makes a site's atoms differ, the largest is given. An NQR line leaves out the hyperfine field of that order, which would split it.", "The remaining notes are on the crystal's structure and ground state.", "r²SCAN can give a metal moments that are too large, or that the real one lacks, and can choose the wrong order."], "caution": "Some of these results are doubtful; see the notes after them.", "values": {"sites": {"Sc": {"Vzz_1e21_V_per_m2": -0.01}, "Mn": {"Vzz_1e21_V_per_m2": -2.11, "asymmetry": 0.0, "isotope": "55Mn", "quadrupole_coupling_size_MHz": 16.9, "highest_NQR_line_MHz": 5.06}, "Ga1": {"Vzz_1e21_V_per_m2": 7.2, "asymmetry": 0.1, "Vzz_axis": "at right angles to c", "isotope": "69Ga", "quadrupole_coupling_size_MHz": 29.8, "highest_NQR_line_MHz": 14.9}, "Ga2": {"Vzz_1e21_V_per_m2": 5.83, "asymmetry": 0.0, "Vzz_axis": "along c", "isotope": "69Ga", "quadrupole_coupling_size_MHz": 24.1, "highest_NQR_line_MHz": 12.1}, "Ga3": {"Vzz_1e21_V_per_m2": 9.12, "asymmetry": 0.48, "Vzz_axis": "at right angles to c", "isotope": "69Ga", "quadrupole_coupling_size_MHz": 37.7, "highest_NQR_line_MHz": 19.6}}}, "structure": {"cell": {"a": 4.085, "c": 11.018}, "sites": [["Sc", "2g", 0, 0, 0.3165], ["Mn", "1a", 0, 0, 0], ["Ga", "2e", 0, 0.5, 0.5], ["Ga", "2h", 0.5, 0.5, 0.3113], ["Ga", "4i", 0, 0.5, 0.1322]], "relaxed_in": "r²SCAN", "starting_structure": "a calculated one, made by putting other elements into a structure from the Materials Project or the Crystallography Open Database and relaxing it with the learned potential PET-OMat"}, "ground_state": {"method": "r²SCAN", "program": "dft", "energy_above_hull_meV_per_atom": 8, "magnetic_order": "antiferromagnetic"}, "notes_on_the_results": {"notes": ["By Löwdin's projections, Ga1's p orbital along the axis of Vzz holds 0.59 electrons, and the two across it 0.77 each on average; Ga2's p orbital along the axis of Vzz holds 0.62 electrons, and the two across it 0.77 each on average; Ga3's p orbital along the axis of Vzz holds 0.59 electrons, and the two across it 0.79 each on average. These counts move charge from anions to cations, so they compare only between sites with like neighbours, and to about 0.03 electron. In our tests such counts followed large changes of a gradient, but not always those of about 10%.", "At Sc and Mn, a coarser mesh of k-points may change the gradient by up to a quarter, or by 0.04 × 10²¹ V/m² where it is small.", "At Sc the asymmetry comes out as 0.00, and 45Sc's coupling and highest NQR line as 0.054 and 0.012 MHz. Only Vzz is given as a value, and it shows only that the gradient is near zero, since in a metal so small a one may be mostly the k-mesh's noise."]}, "run_times": {"this_property": ["r²SCAN single point with electric field gradients, 2 runs (22 atoms, spin-polarised): 37 s (288 k-points) and 52 s (484 k-points) on 16 vCPUs (AMD EPYC).", "r²SCAN single point (22 atoms, 288 k-points, spin-polarised): 51 s on 16 vCPUs (AMD EPYC).", "Together these used 37 vCPU-minutes."]}}